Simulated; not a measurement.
{"formula": "CeIrIn", "space_group": "P-62m", "property": "electric field gradients and quadrupole couplings", "method": {"name": "r²SCAN", "program": "dft", "known_error": "These runs use the DFT code's usual PAW data, as the ground state did."}, "notes": ["The gradients are for atoms at rest. Vzz is the tensor's principal value of largest size. A coupling is the size of eQVzz/h, for the isotope's tabulated quadrupole moment Q (Stone, IAEA, INDC(NDS)-0833, 2021). A site's number counts its element's sites in the structure's order.", "Spin–orbit coupling is left out, which can move the gradients at and beside Ce, Ir and In. In our tests it moved some heavy elements' by next to nothing, and Bi's in Bi₂Se₃ by over half.", "The remaining notes are on the crystal's structure and ground state.", "r²SCAN leaves the 4f electron of trivalent Ce at the Fermi level, which can make an insulator a metal. A partly filled 4f shell has several states in r²SCAN, and a calculation can end in one that is up to 0.1 eV per atom above the lowest."], "caution": "Some of these results are doubtful; see the notes after them.", "values": {"sites": {"Ce": {"Vzz_1e21_V_per_m2": null}, "Ir1": {"Vzz_1e21_V_per_m2": 14.7, "asymmetry": 0.04, "Vzz_axis": "along c", "isotope": "191Ir", "quadrupole_coupling_size_MHz": 290, "highest_NQR_line_MHz": 145}, "Ir2": {"Vzz_1e21_V_per_m2": 38.2, "asymmetry": 0.02, "Vzz_axis": "along c", "isotope": "191Ir", "quadrupole_coupling_size_MHz": 754, "highest_NQR_line_MHz": 377}, "In": {"Vzz_1e21_V_per_m2": 3.36, "asymmetry": 0.02, "isotope": "115In", "quadrupole_coupling_size_MHz": 62.8, "highest_NQR_line_MHz": 10.5}}}, "structure": {"cell": {"a": 7.535, "c": 4.002}, "sites": [["Ce", "3f", 0.4129, 0, 0], ["Ir", "1a", 0, 0, 0], ["Ir", "2d", "1/3", "2/3", 0.5], ["In", "3g", 0.7496, 0, 0.5]], "relaxed_in": "r²SCAN", "starting_structure": "a calculated one from the Materials Project"}, "ground_state": {"method": "r²SCAN", "program": "dft", "energy_above_hull_meV_per_atom": 0, "magnetic_order": "antiferromagnetic", "kind_of_order_is_decided_in_this_method": false}, "notes_on_the_results": {"notes": ["In 10²¹ V/m², Vzz comes out as −7.86 (asymmetry 0.76) at Ce. That isn't given as a value, since the f shell may be partly filled, and this calculation can't be relied on for which of its orbitals are filled.", "By Löwdin's projections in the DFT code, Ir1's d orbitals hold 8.15 electrons, and dxy + dx²−y² − (dxz + dyz)/2 − dz² is +0.03, with z along the axis of Vzz; Ir2's d orbitals hold 8.05 electrons, and dxy + dx²−y² − (dxz + dyz)/2 − dz² is −0.03, with z along the axis of Vzz. These counts move charge from anions to cations, so they compare only between sites with like neighbours, and to about 0.03 electron. A positive imbalance makes Vzz more positive, but uneven p orbitals, which aren't counted, often outweigh it.", "The gradient at Ir1 and Ir2 is less sure than the known error says.", "At In, a coarser mesh of k-points may change the gradient by up to a quarter, or by 0.04 × 10²¹ V/m² where it is small.", "The gradients are those of the magnetic state, whose order, uneven filling of the orbitals or slight distortion can give a site a gradient or an asymmetry that the structure's symmetry forbids. Where it makes a site's atoms differ, the largest is given. Vzz runs from −7.86 to −6.21 at Ce and from +3.08 to +3.36 at In. An NQR line leaves out the hyperfine field of that order, which would split it.", "The remaining notes are on the crystal's structure and ground state.", "The magnetic order is undecided, since the lowest states are too close to rank with confidence. DFT often gives a metal weak moments that the real one lacks, so this one's may not be real.", "Spin–orbit coupling takes the ground state's largest spin moment from 0.45 to 0.26 μB."]}, "run_times": {"this_property": ["r²SCAN single point with electric field gradients (18 atoms, 576 k-points, spin-polarised): 9.1 min on 16 vCPUs (Intel Xeon).", "r²SCAN single point with electric field gradients on a coarser k-mesh as a check (18 atoms, 245 k-points, spin-polarised): 10 min on 16 vCPUs (Intel Xeon).", "r²SCAN single point (18 atoms, 288 k-points, spin-polarised): 4.1 min on 16 vCPUs (AMD EPYC).", "Together these used 6.3 vCPU-hours."]}}